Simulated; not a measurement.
{"formula": "VSb3(PO4)6", "space_group": "P1", "property": "relaxed structure and formation energy", "method": {"name": "r²SCAN+U (U = 1 eV on V)", "program": "dft", "known_error": "On oxides and halides with a U in our tests, it missed measured formation enthalpies by 0.03 eV per atom and volumes by 1% on average. Its competing phases and elements may have used any of our builds. Put on one zero, their energies agreed within 0.13 meV per atom in nine of ten, but about one magnetic run in fifty ended in another state."}, "notes": ["A learned potential took the relaxation's first steps, and DFT finished it. No distortion of lower symmetry was looked for, except any that an order of spins or orbitals brings, so the crystal may be unstable against one.", "The values with spin–orbit coupling rest on a further run, with no atom moved and the spins started along c. All the others leave it out.", "The hull is built from a list of measured and predicted phases of these elements, in the same method. Most of those were relaxed by a learned potential and then loosely by DFT, which in a few left the potential's cell as it was.", "The energies of the metals with a U, and of O₂, F₂ and Cl₂, each have a shift that is fitted to measured formation enthalpies.", "A label such as Sb1 counts that element's sites, in the structure's order.", "The formation energy is relative to V's fitted energy, rhombohedral Sb, black P (measured enthalpies usually start from red P or else from white P, which lies higher) and O₂'s fitted energy.", "Our list of phases has no other structure of this formula, so none was compared.", "In our tests on oxides, the gap in r²SCAN with a U missed measured ones by 0.5 eV on average, and was about as often too wide as too narrow.", "r²SCAN+U can choose the wrong magnetic order, or give one to a crystal that really has none.", "With a U, an order of the d orbitals can distort a crystal far more than it really does."], "caution": "Some of these results are doubtful; see the notes after them.", "values": {"formation_energy_eV_per_atom": -2.221, "energy_above_hull_meV_per_atom": 0, "band_gap_eV": 1.48, "gap_is_direct": true, "least_direct_gap_eV": 1.48, "density_g_per_cm3": 3.68, "volume_Å3_per_atom": 13.09, "magnetic_order": "ferromagnetic", "kind_of_order_is_decided_in_this_method": false, "net_moment_μB_per_formula_unit": 2.0, "formation_energy_with_spin_orbit_eV_per_atom": -2.217, "band_gap_with_spin_orbit_eV": 1.48, "dimensions_of_bonding": 3, "is_polar": true, "nearest_neighbours_Å": {"P–O": 1.48, "Sb–O": 1.96, "V–O": 1.97}, "neighbours": {"V": "6 O (1 at 1.97, 3 at 1.98 and 2 at 1.99 Å) [VO₆ octahedron, angles 84 to 97°]", "Sb1, Sb2 and Sb3": "6 O at 1.96 to 1.97 Å [SbO₆ octahedron, angles 84 to 100°]", "P1, P2, P3, P4, P5 and P6": "4 O at 1.48 to 1.56 Å", "O1, O2, O4, O7, O8, O9, O10, O11, O12, O13, O14, O15, O16, O17, O18, O19, O22 and O23": "1 P at 1.54 to 1.56 Å and 1 Sb at 1.96 to 1.97 Å (P–O–Sb 135 to 154°)", "O3, O5, O6, O20, O21 and O24": "1 P at 1.48 to 1.49 Å and 1 V at 1.97 to 1.99 Å (P–O–V 138 to 156°)"}, "lowest_mixture_of_other_formulas": [{"formula": "SbO(PO4)", "space_group": "C2/c", "share_of_atoms": 0.618, "formation_energy_eV_per_atom": -2.045, "structure_is_from": "the Materials Project"}, {"formula": "VP3O9", "space_group": "Cc", "share_of_atoms": 0.382, "formation_energy_eV_per_atom": -2.471, "structure_is_from": "the Materials Project"}], "energy_above_that_mixture_meV_per_atom": -14}, "structure": {"cell": {"a": 8.294, "b": 8.297, "c": 8.869, "alpha": 117.85, "beta": 90.01, "gamma": 119.97}, "sites": [["V", "1a", 0, 0, 0], ["Sb", "1a", 0.207, 0.4169, 0.6265], ["Sb", "1a", 0.5064, 0.0146, 0.5234], ["Sb", "1a", 0.7136, 0.4292, 0.1452], ["P", "1a", 0.1026, 0.5003, 0.3243], ["P", "1a", 0.3151, 0.2146, 0.8228], ["P", "1a", 0.3944, 0.2181, 0.3231], ["P", "1a", 0.6065, 0.9228, 0.8233], ["P", "1a", 0.8215, 0.9262, 0.3225], ["P", "1a", 0.8972, 0.5049, 0.8224], ["O", "1a", 0.0174, 0.0939, 0.4777], ["O", "1a", 0.033, 0.4225, 0.7749], ["O", "1a", 0.0559, 0.3007, 0.1537], ["O", "1a", 0.0747, 0.4617, 0.4807], ["O", "1a", 0.1182, 0.1014, 0.8429], ["O", "1a", 0.2429, 0.0915, 0.15], ["O", "1a", 0.3156, 0.6946, 0.3733], ["O", "1a", 0.3365, 0.0354, 0.6746], ["O", "1a", 0.3484, 0.3841, 0.7747], ["O", "1a", 0.3763, 0.0557, 0.3737], ["O", "1a", 0.3811, 0.4014, 0.4774], ["O", "1a", 0.3889, 0.7389, 0.7761], ["O", "1a", 0.4806, 0.3534, 0.9989], ["O", "1a", 0.6022, 0.342, 0.3103], ["O", "1a", 0.6365, 0.9748, 0.6745], ["O", "1a", 0.6433, 0.1258, 0.9992], ["O", "1a", 0.6765, 0.9942, 0.3726], ["O", "1a", 0.6967, 0.3352, 0.6737], ["O", "1a", 0.7372, 0.7055, 0.3097], ["O", "1a", 0.7399, 0.859, 0.8425], ["O", "1a", 0.8481, 0.9055, 0.1501], ["O", "1a", 0.8699, 0.5141, 0.9981], ["O", "1a", 0.9664, 0.5717, 0.3103], ["O", "1a", 0.9825, 0.7221, 0.8435]], "relaxed_in": "r²SCAN+U (U = 1 eV on V)", "before_relaxation": {"source": "a calculated one from the Alexandria database", "space_group": "R3", "cell": {"a": 8.428, "c": 22.602}, "sites": [["V", "3a", 0, 0, 0], ["Sb", "3a", 0, 0, 0.2083], ["Sb", "3a", 0, 0, 0.5068], ["Sb", "3a", 0, 0, 0.7144], ["P", "9b", 0.0432, 0.6681, 0.274], ["P", "9b", 0.0482, 0.3773, 0.7738], ["O", "9b", 0.0045, 0.1997, 0.05], ["O", "9b", 0.0302, 0.8246, 0.948], ["O", "9b", 0.0773, 0.8565, 0.5572], ["O", "9b", 0.0888, 0.8678, 0.2589], ["O", "9b", 0.1517, 0.6934, 0.3325], ["O", "9b", 0.1666, 0.4709, 0.4368], ["O", "9b", 0.1893, 0.4411, 0.8262], ["O", "9b", 0.1912, 0.4473, 0.1222]]}}, "notes_on_the_results": {"notes": ["Another state ties with parallel spins, which are shown by convention.", "The crystal's structure is within 0.1 Å of space group R3.", "The crystal's relaxation began in space group R3 with 34 atoms in the primitive cell, and didn't keep that symmetry.", "Through its 6 O, V shares corners with 6 P. Through its 6 O, each Sb shares corners with 6 P. Through its 4 O, each P shares corners with 1 V and 3 Sb.", "The relaxed crystal is itself among the listed phases, one from Alexandria.", "The magnetic order is undecided, since the lowest states are too close to rank with confidence. The spins lie 8.3 Å or more apart and hardly couple, so they would be paramagnetic at all but the lowest temperatures.", "Occupations of the d shells' natural orbitals, out of 1 for each spin, with U = 1 eV on V: V, majority 0.99, 0.98, 0.22, 0.21, 0.12 and minority 0.19 × 2, 0.09, 0.07 × 2.", "The electrons with a U may settle in several states, and this is the lowest that a search found in this cell. The orbitals with a U have less symmetry than the starting structure, and the atoms were free to follow.", "The band gap is direct, at Γ. Both edges of the gap belong to the majority spin. The valence bands are as high at the zone-boundary point k = (0.5, 0, −0.5), to within 0.01 eV. Here k is in the reciprocal axes of the conventional cell."]}, "run_times": {"relaxation_and_ground_state": ["The learned potential PET-OMat, first guess at the structure, which DFT may not use (34 atoms): 15 s on 4 vCPUs (AMD EPYC).", "r²SCAN+U single point (34 atoms, 25 k-points, spin-polarised): 29 s on 16 vCPUs (AMD EPYC).", "r²SCAN+U search for the lowest filling of the orbitals, 3 runs (34 atoms, spin-polarised, light settings): from 27 s to 6.2 min (both of those: 8 k-points) on 4 vCPUs (AMD EPYC), summing to 12 min.", "r²SCAN+U single point, 24 runs: from 13 s (34 atoms, 3×3×3 k-mesh, light settings) to 2.1 min (68 atoms, 45 k-points, spin-polarised) on 16 vCPUs (AMD EPYC), summing to 14 min.", "r²SCAN+U relaxation, 5 runs (34 atoms, spin-polarised): from 81 s (25 k-points, 7 steps) to 2.1 min (108 k-points, 2 steps) on 16 vCPUs (AMD EPYC), summing to 8.1 min.", "r²SCAN+U single point with band energies, 3 runs (34 atoms, spin-polarised): from 35 s (3×3×3 k-mesh, bands at 15 k-points) to 2.5 min (90 k-points, bands at 120 k-points) on 16 vCPUs (AMD EPYC), summing to 4.4 min.", "r²SCAN+U+SOC single point with band energies (34 atoms, 3×3×3 k-mesh, bands at 15 k-points): 9.4 min on 16 vCPUs (AMD EPYC).", "Together these used 11 vCPU-hours."]}}